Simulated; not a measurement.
{"series": "CH₃OH splitting across Si–C in amorphous films", "what_changes": "the film", "about": "These values are gathered from the members' own records, and the series may have further members that aren't given here. A pair of members is compared in the methods that have both. The methods disagree on it if two put it in opposite orders, each by more than any stated margin, and it's otherwise too close to tell if one is within that margin. Signs are counted likewise. A percentage is null where the mean size is within the margin. Agreement between methods doesn't show that they're right.", "quantities": [{"quantity": "the lowest top over the free gas, in eV", "methods_and_checks": ["Plane-wave PAW DFT in VASP 6.6.1, at Γ, in periodic amorphous cells with no surface, which a learned potential quenched or annealed and DFT relaxed. The learned potential PET-MAD searched the bonds, and r²SCAN+rVV10 repeated a few. The other methods are single points at its structures. A molecule H–Y splits across a bond M–X, to give M–Y and X–H. It reacts, with no second one to help it, and energies have no zero-point term. A top is a path's highest saddle, and its barrier counts from the lowest minimum found before it, inside the film. A lowest value is among the few bonds that DFT repeated, and a typical one is a mean over about three near the potential's median. Energies over the free gas include the strain of making room in a cell of fixed volume, which a surface would spare, and which can outweigh the bonds' own energies in a dense film or for a large molecule. At a metal, Y usually ends among several cations, of which M is only one and needn't be the nearest, so a film's different bonds can give much the same products. In a silicate X may have no second Si, so that the reaction there cuts no bridge between two Si. These reactions missed our thin check against measurements: the lowest energies of reaction were about 1.1 eV (530%) too low, the measured ones lay between our lowest and typical ones, and one of three orders was wrong. In small molecules all four functionals put such tops about 0.2 eV (15%) under CCSD(T)'s, so their agreement doesn't bound the error. A typical value is also unsure by about 0.2 eV (11 to 27%), from the choice of bonds. In films with a metal, a harder search moved values by up to 0.4 eV (about half their size), and a large molecule's typical ones by far more."], "members": [{"member": "amorphous SiBCN with 8% H", "note": "Of the 6 bonds studied, the molecule splits at another bond first at 1. M and X stay bonded.", "r²SCAN+rVV10": -0.08, "r²SCAN": 0.36, "rev-vdW-DF2": -0.05, "PBE0-D3(BJ)": 0.07}, {"member": "amorphous SiOCN with 11% H", "r²SCAN+rVV10": 0.37, "r²SCAN": 0.78, "rev-vdW-DF2": 0.69, "PBE0-D3(BJ)": 0.4}, {"member": "amorphous silicon oxycarbide with 9% C and no H", "r²SCAN+rVV10": 0.18, "r²SCAN": 0.6, "rev-vdW-DF2": 0.3, "PBE0-D3(BJ)": 0.3}, {"member": "hydrogenated amorphous silicon carbide (SiC:H) with 42% H", "note": "M and X stay bonded.", "r²SCAN+rVV10": 1.1, "r²SCAN": 1.52, "rev-vdW-DF2": 1.07, "PBE0-D3(BJ)": 1.18}, {"member": "hydrogenated amorphous silicon carbonitride (SiCN:H) with 39% H", "r²SCAN+rVV10": 0.34, "r²SCAN": 0.68, "rev-vdW-DF2": 0.42, "PBE0-D3(BJ)": 0.4}, {"member": "organosilicate glass (SiCOH) with CH₂ as a quarter of its bridges", "r²SCAN+rVV10": 1.23, "r²SCAN": 1.57, "rev-vdW-DF2": 1.28, "PBE0-D3(BJ)": 1.34}], "agreement": {"margin": 0.1, "all methods": {"on_each_member's_sign": {"agree": 5, "disagree": 0, "too_close_to_tell": 1}, "on_each_pair's_order": {"agree": 11, "disagree": 0, "too_close_to_tell": 4}}, "r²SCAN against r²SCAN+rVV10": {"on_each_member's_sign": {"agree": 5, "disagree": 0, "too_close_to_tell": 1}, "on_each_pair's_order": {"agree": 12, "disagree": 0, "too_close_to_tell": 3}, "mean_difference": 0.395, "mean_absolute_difference_as_percent_of_the_mean_size": 71.8, "mean_absolute_difference_in_changes_between_members_as_percent_of_their_mean_size": 8.0}, "rev-vdW-DF2 against r²SCAN+rVV10": {"on_each_member's_sign": {"agree": 5, "disagree": 0, "too_close_to_tell": 1}, "on_each_pair's_order": {"agree": 14, "disagree": 0, "too_close_to_tell": 1}, "mean_difference": 0.095, "mean_absolute_difference_as_percent_of_the_mean_size": 19.1, "mean_absolute_difference_in_changes_between_members_as_percent_of_their_mean_size": 21.9}, "PBE0-D3(BJ) against r²SCAN+rVV10": {"on_each_member's_sign": {"agree": 5, "disagree": 0, "too_close_to_tell": 1}, "on_each_pair's_order": {"agree": 12, "disagree": 0, "too_close_to_tell": 3}, "mean_difference": 0.0917, "mean_absolute_difference_as_percent_of_the_mean_size": 16.7, "mean_absolute_difference_in_changes_between_members_as_percent_of_their_mean_size": 8.7}}}, {"quantity": "the barrier at the bond with the lowest top, in eV", "methods_and_checks": ["Plane-wave PAW DFT in VASP 6.6.1, at Γ, in periodic amorphous cells with no surface, which a learned potential quenched or annealed and DFT relaxed. The learned potential PET-MAD searched the bonds, and r²SCAN+rVV10 repeated a few. The other methods are single points at its structures. A molecule H–Y splits across a bond M–X, to give M–Y and X–H. It reacts, with no second one to help it, and energies have no zero-point term. A top is a path's highest saddle, and its barrier counts from the lowest minimum found before it, inside the film. A lowest value is among the few bonds that DFT repeated, and a typical one is a mean over about three near the potential's median. Energies over the free gas include the strain of making room in a cell of fixed volume, which a surface would spare, and which can outweigh the bonds' own energies in a dense film or for a large molecule. At a metal, Y usually ends among several cations, of which M is only one and needn't be the nearest, so a film's different bonds can give much the same products. In a silicate X may have no second Si, so that the reaction there cuts no bridge between two Si. These reactions missed our thin check against measurements: the lowest energies of reaction were about 1.1 eV (530%) too low, the measured ones lay between our lowest and typical ones, and one of three orders was wrong. In small molecules all four functionals put such tops about 0.2 eV (15%) under CCSD(T)'s, so their agreement doesn't bound the error. A typical value is also unsure by about 0.2 eV (11 to 27%), from the choice of bonds. In films with a metal, a harder search moved values by up to 0.4 eV (about half their size), and a large molecule's typical ones by far more."], "members": [{"member": "amorphous SiBCN with 8% H", "note": "Of the 6 bonds studied, the molecule splits at another bond first at 1. M and X stay bonded.", "r²SCAN+rVV10": 1.04, "r²SCAN": 1.02, "rev-vdW-DF2": 0.86, "PBE0-D3(BJ)": 1.07}, {"member": "amorphous SiOCN with 11% H", "r²SCAN+rVV10": 0.11, "r²SCAN": 0.1, "rev-vdW-DF2": 0.18, "PBE0-D3(BJ)": 0.12}, {"member": "amorphous silicon oxycarbide with 9% C and no H", "r²SCAN+rVV10": 0.73, "r²SCAN": 0.81, "rev-vdW-DF2": 0.81, "PBE0-D3(BJ)": 0.81}, {"member": "hydrogenated amorphous silicon carbide (SiC:H) with 42% H", "note": "M and X stay bonded.", "r²SCAN+rVV10": 1.38, "r²SCAN": 1.41, "rev-vdW-DF2": 1.22, "PBE0-D3(BJ)": 1.46}, {"member": "hydrogenated amorphous silicon carbonitride (SiCN:H) with 39% H", "r²SCAN+rVV10": 0.93, "r²SCAN": 0.96, "rev-vdW-DF2": 1.0, "PBE0-D3(BJ)": 0.97}, {"member": "organosilicate glass (SiCOH) with CH₂ as a quarter of its bridges", "r²SCAN+rVV10": 1.75, "r²SCAN": 1.76, "rev-vdW-DF2": 1.68, "PBE0-D3(BJ)": 1.81}], "agreement": {"margin": 0.1, "all methods": {"on_each_member's_sign": {"agree": 5, "disagree": 0, "too_close_to_tell": 1}, "on_each_pair's_order": {"agree": 13, "disagree": 1, "too_close_to_tell": 1}}, "r²SCAN against r²SCAN+rVV10": {"on_each_member's_sign": {"agree": 5, "disagree": 0, "too_close_to_tell": 1}, "on_each_pair's_order": {"agree": 14, "disagree": 0, "too_close_to_tell": 1}, "mean_difference": 0.02, "mean_absolute_difference_as_percent_of_the_mean_size": 3.0, "mean_absolute_difference_in_changes_between_members_as_percent_of_their_mean_size": 6.2}, "rev-vdW-DF2 against r²SCAN+rVV10": {"on_each_member's_sign": {"agree": 6, "disagree": 0}, "on_each_pair's_order": {"agree": 13, "disagree": 1, "too_close_to_tell": 1}, "mean_difference": -0.0317, "mean_absolute_difference_as_percent_of_the_mean_size": 10.6, "mean_absolute_difference_in_changes_between_members_as_percent_of_their_mean_size": 20.8}, "PBE0-D3(BJ) against r²SCAN+rVV10": {"on_each_member's_sign": {"agree": 6, "disagree": 0}, "on_each_pair's_order": {"agree": 14, "disagree": 0, "too_close_to_tell": 1}, "mean_difference": 0.05, "mean_absolute_difference_as_percent_of_the_mean_size": 5.1, "mean_absolute_difference_in_changes_between_members_as_percent_of_their_mean_size": 5.1}}}, {"quantity": "the lowest energy of reaction, in eV", "methods_and_checks": ["Plane-wave PAW DFT in VASP 6.6.1, at Γ, in periodic amorphous cells with no surface, which a learned potential quenched or annealed and DFT relaxed. The learned potential PET-MAD searched the bonds, and r²SCAN+rVV10 repeated a few. The other methods are single points at its structures. A molecule H–Y splits across a bond M–X, to give M–Y and X–H. It reacts, with no second one to help it, and energies have no zero-point term. A top is a path's highest saddle, and its barrier counts from the lowest minimum found before it, inside the film. A lowest value is among the few bonds that DFT repeated, and a typical one is a mean over about three near the potential's median. Energies over the free gas include the strain of making room in a cell of fixed volume, which a surface would spare, and which can outweigh the bonds' own energies in a dense film or for a large molecule. At a metal, Y usually ends among several cations, of which M is only one and needn't be the nearest, so a film's different bonds can give much the same products. In a silicate X may have no second Si, so that the reaction there cuts no bridge between two Si. These reactions missed our thin check against measurements: the lowest energies of reaction were about 1.1 eV (530%) too low, the measured ones lay between our lowest and typical ones, and one of three orders was wrong. In small molecules all four functionals put such tops about 0.2 eV (15%) under CCSD(T)'s, so their agreement doesn't bound the error. A typical value is also unsure by about 0.2 eV (11 to 27%), from the choice of bonds. In films with a metal, a harder search moved values by up to 0.4 eV (about half their size), and a large molecule's typical ones by far more."], "members": [{"member": "amorphous SiBCN with 8% H", "note": "M and X stay bonded.", "r²SCAN+rVV10": -3.07, "r²SCAN": -2.64, "rev-vdW-DF2": -2.9, "PBE0-D3(BJ)": -3.1}, {"member": "amorphous SiOCN with 11% H", "r²SCAN+rVV10": -3.23, "r²SCAN": -2.86, "rev-vdW-DF2": -2.64, "PBE0-D3(BJ)": -3.3}, {"member": "amorphous silicon oxycarbide with 9% C and no H", "r²SCAN+rVV10": -2.76, "r²SCAN": -2.51, "rev-vdW-DF2": -2.51, "PBE0-D3(BJ)": -2.67}, {"member": "hydrogenated amorphous silicon carbide (SiC:H) with 42% H", "r²SCAN+rVV10": -1.73, "r²SCAN": -1.29, "rev-vdW-DF2": -1.51, "PBE0-D3(BJ)": -1.65}, {"member": "hydrogenated amorphous silicon carbonitride (SiCN:H) with 39% H", "r²SCAN+rVV10": -2.24, "r²SCAN": -1.93, "rev-vdW-DF2": -2.06, "PBE0-D3(BJ)": -2.13}, {"member": "organosilicate glass (SiCOH) with CH₂ as a quarter of its bridges", "r²SCAN+rVV10": -1.32, "r²SCAN": -1.0, "rev-vdW-DF2": -1.2, "PBE0-D3(BJ)": -1.28}], "agreement": {"margin": 0.1, "all methods": {"on_each_member's_sign": {"agree": 6, "disagree": 0}, "on_each_pair's_order": {"agree": 14, "disagree": 1}}, "r²SCAN against r²SCAN+rVV10": {"on_each_member's_sign": {"agree": 6, "disagree": 0}, "on_each_pair's_order": {"agree": 15, "disagree": 0}, "mean_difference": 0.353, "mean_absolute_difference_as_percent_of_the_mean_size": 14.8, "mean_absolute_difference_in_changes_between_members_as_percent_of_their_mean_size": 9.7}, "rev-vdW-DF2 against r²SCAN+rVV10": {"on_each_member's_sign": {"agree": 6, "disagree": 0}, "on_each_pair's_order": {"agree": 14, "disagree": 1}, "mean_difference": 0.255, "mean_absolute_difference_as_percent_of_the_mean_size": 10.7, "mean_absolute_difference_in_changes_between_members_as_percent_of_their_mean_size": 18.7}, "PBE0-D3(BJ) against r²SCAN+rVV10": {"on_each_member's_sign": {"agree": 6, "disagree": 0}, "on_each_pair's_order": {"agree": 15, "disagree": 0}, "mean_difference": 0.0367, "mean_absolute_difference_as_percent_of_the_mean_size": 2.9, "mean_absolute_difference_in_changes_between_members_as_percent_of_their_mean_size": 9.2}}}, {"quantity": "a typical top over the free gas, in eV", "methods_and_checks": ["Plane-wave PAW DFT in VASP 6.6.1, at Γ, in periodic amorphous cells with no surface, which a learned potential quenched or annealed and DFT relaxed. The learned potential PET-MAD searched the bonds, and r²SCAN+rVV10 repeated a few. The other methods are single points at its structures. A molecule H–Y splits across a bond M–X, to give M–Y and X–H. It reacts, with no second one to help it, and energies have no zero-point term. A top is a path's highest saddle, and its barrier counts from the lowest minimum found before it, inside the film. A lowest value is among the few bonds that DFT repeated, and a typical one is a mean over about three near the potential's median. Energies over the free gas include the strain of making room in a cell of fixed volume, which a surface would spare, and which can outweigh the bonds' own energies in a dense film or for a large molecule. At a metal, Y usually ends among several cations, of which M is only one and needn't be the nearest, so a film's different bonds can give much the same products. In a silicate X may have no second Si, so that the reaction there cuts no bridge between two Si. These reactions missed our thin check against measurements: the lowest energies of reaction were about 1.1 eV (530%) too low, the measured ones lay between our lowest and typical ones, and one of three orders was wrong. In small molecules all four functionals put such tops about 0.2 eV (15%) under CCSD(T)'s, so their agreement doesn't bound the error. A typical value is also unsure by about 0.2 eV (11 to 27%), from the choice of bonds. In films with a metal, a harder search moved values by up to 0.4 eV (about half their size), and a large molecule's typical ones by far more."], "members": [{"member": "amorphous SiBCN with 8% H", "note": "It's over 3 bonds. The potential found a path of this reaction's own at only 5 of 24 random bonds. M and X stay bonded at 2 of them.", "r²SCAN+rVV10": 3.77, "r²SCAN": 4.24, "rev-vdW-DF2": 3.69, "PBE0-D3(BJ)": 3.66}, {"member": "amorphous SiOCN with 11% H", "note": "It's over 3 bonds.", "r²SCAN+rVV10": 2.24, "r²SCAN": 2.66, "rev-vdW-DF2": 2.28, "PBE0-D3(BJ)": 2.36}, {"member": "amorphous silicon oxycarbide with 9% C and no H", "note": "It's over 3 bonds.", "r²SCAN+rVV10": 2.72, "r²SCAN": 3.14, "rev-vdW-DF2": 2.82, "PBE0-D3(BJ)": 2.77}, {"member": "hydrogenated amorphous silicon carbide (SiC:H) with 42% H", "note": "It's over 3 bonds. A doubt at one of them: The path's stretches weren't all joined by saddles' own descents, so it may have a further hump.", "r²SCAN+rVV10": 2.97, "r²SCAN": 3.4, "rev-vdW-DF2": 2.97, "PBE0-D3(BJ)": 3.01}, {"member": "hydrogenated amorphous silicon carbonitride (SiCN:H) with 39% H", "note": "It's over 3 bonds. The potential found a path of this reaction's own at only 15 of 24 random bonds.", "r²SCAN+rVV10": 2.51, "r²SCAN": 2.91, "rev-vdW-DF2": 2.5, "PBE0-D3(BJ)": 2.58}, {"member": "organosilicate glass (SiCOH) with CH₂ as a quarter of its bridges", "note": "It's over 3 bonds.", "r²SCAN+rVV10": 1.79, "r²SCAN": 2.16, "rev-vdW-DF2": 1.8, "PBE0-D3(BJ)": 1.93}], "agreement": {"margin": 0.1, "all methods": {"on_each_member's_sign": {"agree": 6, "disagree": 0}, "on_each_pair's_order": {"agree": 15, "disagree": 0}}, "r²SCAN against r²SCAN+rVV10": {"on_each_member's_sign": {"agree": 6, "disagree": 0}, "on_each_pair's_order": {"agree": 15, "disagree": 0}, "mean_difference": 0.418, "mean_absolute_difference_as_percent_of_the_mean_size": 15.7, "mean_absolute_difference_in_changes_between_members_as_percent_of_their_mean_size": 4.8}, "rev-vdW-DF2 against r²SCAN+rVV10": {"on_each_member's_sign": {"agree": 6, "disagree": 0}, "on_each_pair's_order": {"agree": 15, "disagree": 0}, "mean_difference": 0.01, "mean_absolute_difference_as_percent_of_the_mean_size": 1.5, "mean_absolute_difference_in_changes_between_members_as_percent_of_their_mean_size": 8.6}, "PBE0-D3(BJ) against r²SCAN+rVV10": {"on_each_member's_sign": {"agree": 6, "disagree": 0}, "on_each_pair's_order": {"agree": 15, "disagree": 0}, "mean_difference": 0.0517, "mean_absolute_difference_as_percent_of_the_mean_size": 3.3, "mean_absolute_difference_in_changes_between_members_as_percent_of_their_mean_size": 12.3}}}, {"quantity": "a typical barrier, in eV", "methods_and_checks": ["Plane-wave PAW DFT in VASP 6.6.1, at Γ, in periodic amorphous cells with no surface, which a learned potential quenched or annealed and DFT relaxed. The learned potential PET-MAD searched the bonds, and r²SCAN+rVV10 repeated a few. The other methods are single points at its structures. A molecule H–Y splits across a bond M–X, to give M–Y and X–H. It reacts, with no second one to help it, and energies have no zero-point term. A top is a path's highest saddle, and its barrier counts from the lowest minimum found before it, inside the film. A lowest value is among the few bonds that DFT repeated, and a typical one is a mean over about three near the potential's median. Energies over the free gas include the strain of making room in a cell of fixed volume, which a surface would spare, and which can outweigh the bonds' own energies in a dense film or for a large molecule. At a metal, Y usually ends among several cations, of which M is only one and needn't be the nearest, so a film's different bonds can give much the same products. In a silicate X may have no second Si, so that the reaction there cuts no bridge between two Si. These reactions missed our thin check against measurements: the lowest energies of reaction were about 1.1 eV (530%) too low, the measured ones lay between our lowest and typical ones, and one of three orders was wrong. In small molecules all four functionals put such tops about 0.2 eV (15%) under CCSD(T)'s, so their agreement doesn't bound the error. A typical value is also unsure by about 0.2 eV (11 to 27%), from the choice of bonds. In films with a metal, a harder search moved values by up to 0.4 eV (about half their size), and a large molecule's typical ones by far more."], "members": [{"member": "amorphous SiBCN with 8% H", "note": "It's over 3 bonds. The potential found a path of this reaction's own at only 5 of 24 random bonds. M and X stay bonded at 2 of them.", "r²SCAN+rVV10": 4.22, "r²SCAN": 4.24, "rev-vdW-DF2": 4.07, "PBE0-D3(BJ)": 4.09}, {"member": "amorphous SiOCN with 11% H", "note": "It's over 3 bonds.", "r²SCAN+rVV10": 2.79, "r²SCAN": 2.83, "rev-vdW-DF2": 2.77, "PBE0-D3(BJ)": 2.87}, {"member": "amorphous silicon oxycarbide with 9% C and no H", "note": "It's over 3 bonds.", "r²SCAN+rVV10": 3.54, "r²SCAN": 3.61, "rev-vdW-DF2": 3.55, "PBE0-D3(BJ)": 3.54}, {"member": "hydrogenated amorphous silicon carbide (SiC:H) with 42% H", "note": "It's over 3 bonds. A doubt at one of them: The path's stretches weren't all joined by saddles' own descents, so it may have a further hump.", "r²SCAN+rVV10": 2.89, "r²SCAN": 2.91, "rev-vdW-DF2": 2.74, "PBE0-D3(BJ)": 2.94}, {"member": "hydrogenated amorphous silicon carbonitride (SiCN:H) with 39% H", "note": "It's over 3 bonds. The potential found a path of this reaction's own at only 15 of 24 random bonds.", "r²SCAN+rVV10": 3.09, "r²SCAN": 3.17, "rev-vdW-DF2": 3.05, "PBE0-D3(BJ)": 3.14}, {"member": "organosilicate glass (SiCOH) with CH₂ as a quarter of its bridges", "note": "It's over 3 bonds.", "r²SCAN+rVV10": 2.27, "r²SCAN": 2.31, "rev-vdW-DF2": 2.21, "PBE0-D3(BJ)": 2.37}], "agreement": {"margin": 0.1, "all methods": {"on_each_member's_sign": {"agree": 6, "disagree": 0}, "on_each_pair's_order": {"agree": 14, "disagree": 0, "too_close_to_tell": 1}}, "r²SCAN against r²SCAN+rVV10": {"on_each_member's_sign": {"agree": 6, "disagree": 0}, "on_each_pair's_order": {"agree": 14, "disagree": 0, "too_close_to_tell": 1}, "mean_difference": 0.045, "mean_absolute_difference_as_percent_of_the_mean_size": 1.4, "mean_absolute_difference_in_changes_between_members_as_percent_of_their_mean_size": 3.7}, "rev-vdW-DF2 against r²SCAN+rVV10": {"on_each_member's_sign": {"agree": 6, "disagree": 0}, "on_each_pair's_order": {"agree": 14, "disagree": 0, "too_close_to_tell": 1}, "mean_difference": -0.0683, "mean_absolute_difference_as_percent_of_the_mean_size": 2.3, "mean_absolute_difference_in_changes_between_members_as_percent_of_their_mean_size": 9.9}, "PBE0-D3(BJ) against r²SCAN+rVV10": {"on_each_member's_sign": {"agree": 6, "disagree": 0}, "on_each_pair's_order": {"agree": 14, "disagree": 0, "too_close_to_tell": 1}, "mean_difference": 0.025, "mean_absolute_difference_as_percent_of_the_mean_size": 2.2, "mean_absolute_difference_in_changes_between_members_as_percent_of_their_mean_size": 11.4}}}, {"quantity": "a typical energy of reaction, in eV", "methods_and_checks": ["Plane-wave PAW DFT in VASP 6.6.1, at Γ, in periodic amorphous cells with no surface, which a learned potential quenched or annealed and DFT relaxed. The learned potential PET-MAD searched the bonds, and r²SCAN+rVV10 repeated a few. The other methods are single points at its structures. A molecule H–Y splits across a bond M–X, to give M–Y and X–H. It reacts, with no second one to help it, and energies have no zero-point term. A top is a path's highest saddle, and its barrier counts from the lowest minimum found before it, inside the film. A lowest value is among the few bonds that DFT repeated, and a typical one is a mean over about three near the potential's median. Energies over the free gas include the strain of making room in a cell of fixed volume, which a surface would spare, and which can outweigh the bonds' own energies in a dense film or for a large molecule. At a metal, Y usually ends among several cations, of which M is only one and needn't be the nearest, so a film's different bonds can give much the same products. In a silicate X may have no second Si, so that the reaction there cuts no bridge between two Si. These reactions missed our thin check against measurements: the lowest energies of reaction were about 1.1 eV (530%) too low, the measured ones lay between our lowest and typical ones, and one of three orders was wrong. In small molecules all four functionals put such tops about 0.2 eV (15%) under CCSD(T)'s, so their agreement doesn't bound the error. A typical value is also unsure by about 0.2 eV (11 to 27%), from the choice of bonds. In films with a metal, a harder search moved values by up to 0.4 eV (about half their size), and a large molecule's typical ones by far more."], "members": [{"member": "amorphous SiBCN with 8% H", "note": "It's over 3 bonds. The potential found a path of this reaction's own at only 5 of 24 random bonds. M and X stay bonded at 2 of them.", "r²SCAN+rVV10": 2.82, "r²SCAN": 3.3, "rev-vdW-DF2": 2.79, "PBE0-D3(BJ)": 2.75}, {"member": "amorphous SiOCN with 11% H", "note": "It's over 3 bonds.", "r²SCAN+rVV10": 0.74, "r²SCAN": 1.16, "rev-vdW-DF2": 0.94, "PBE0-D3(BJ)": 0.81}, {"member": "amorphous silicon oxycarbide with 9% C and no H", "note": "It's over 3 bonds.", "r²SCAN+rVV10": 0.68, "r²SCAN": 1.08, "rev-vdW-DF2": 0.9, "PBE0-D3(BJ)": 0.77}, {"member": "hydrogenated amorphous silicon carbide (SiC:H) with 42% H", "note": "It's over 3 bonds.", "r²SCAN+rVV10": 0.94, "r²SCAN": 1.37, "rev-vdW-DF2": 1.06, "PBE0-D3(BJ)": 1.03}, {"member": "hydrogenated amorphous silicon carbonitride (SiCN:H) with 39% H", "note": "It's over 3 bonds. The potential found a path of this reaction's own at only 15 of 24 random bonds.", "r²SCAN+rVV10": 0.67, "r²SCAN": 1.07, "rev-vdW-DF2": 0.8, "PBE0-D3(BJ)": 0.69}, {"member": "organosilicate glass (SiCOH) with CH₂ as a quarter of its bridges", "note": "It's over 3 bonds.", "r²SCAN+rVV10": -0.31, "r²SCAN": 0.05, "rev-vdW-DF2": -0.17, "PBE0-D3(BJ)": -0.22}], "agreement": {"margin": 0.1, "all methods": {"on_each_member's_sign": {"agree": 5, "disagree": 0, "too_close_to_tell": 1}, "on_each_pair's_order": {"agree": 12, "disagree": 0, "too_close_to_tell": 3}}, "r²SCAN against r²SCAN+rVV10": {"on_each_member's_sign": {"agree": 5, "disagree": 0, "too_close_to_tell": 1}, "on_each_pair's_order": {"agree": 12, "disagree": 0, "too_close_to_tell": 3}, "mean_difference": 0.415, "mean_absolute_difference_as_percent_of_the_mean_size": 40.4, "mean_absolute_difference_in_changes_between_members_as_percent_of_their_mean_size": 4.3}, "rev-vdW-DF2 against r²SCAN+rVV10": {"on_each_member's_sign": {"agree": 6, "disagree": 0}, "on_each_pair's_order": {"agree": 12, "disagree": 0, "too_close_to_tell": 3}, "mean_difference": 0.13, "mean_absolute_difference_as_percent_of_the_mean_size": 13.6, "mean_absolute_difference_in_changes_between_members_as_percent_of_their_mean_size": 9.1}, "PBE0-D3(BJ) against r²SCAN+rVV10": {"on_each_member's_sign": {"agree": 6, "disagree": 0}, "on_each_pair's_order": {"agree": 12, "disagree": 0, "too_close_to_tell": 3}, "mean_difference": 0.0483, "mean_absolute_difference_as_percent_of_the_mean_size": 7.0, "mean_absolute_difference_in_changes_between_members_as_percent_of_their_mean_size": 6.2}}}]}